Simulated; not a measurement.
{"formula": "V3MnRu4", "space_group": "Pmmm", "property": "magnetic moments under pressure", "method": {"name": "r²SCAN, from cells of slightly less and more volume with the shape and atoms relaxed, at 0 K", "program": "dft", "known_error": "In our tests of r²SCAN on three strongly magnetic metals, the net moment's fall with pressure was within 12% of the measured one in two of them, but three times too small in YFe₂, and in 29 crystals whose d ln m/d ln V was 1 or more, another meta-GGA found no magnetic order in half, and typically differed by a factor of two in the rest."}, "notes": ["The remaining notes are on the crystal's structure and ground state.", "r²SCAN can give a metal moments that are too large, or that the real one lacks, and can choose the wrong order."], "structure": {"cell": {"a": 2.987, "b": 4.26, "c": 8.445}, "sites": [["V", "1a", 0, 0, 0], ["V", "2r", 0, 0.5, 0.2591], ["Mn", "1c", 0, 0, 0.5], ["Ru", "1f", 0.5, 0.5, 0], ["Ru", "1h", 0.5, 0.5, 0.5], ["Ru", "2s", 0.5, 0, 0.2373]], "relaxed_in": "r²SCAN", "starting_structure": "a calculated one from the Alexandria database"}, "values": {"log_moment_slope_with_log_volume": null, "hydrostatic_bulk_modulus_GPa": null}, "ground_state": {"method": "r²SCAN", "program": "dft", "energy_above_hull_meV_per_atom": 26, "magnetic_order": "antiferromagnetic"}, "notes_on_the_results": {"notes": ["The moments end in another state, even with no strain, so the numbers that follow may be far off, and don't count as results. With 2% less and more volume (steps of 0.02 in ln V), and the shape and atoms relaxed, in the same magnetic order, the pressure changes by +5.04 and −4.58 GPa, which is a bulk modulus of 240 GPa. Each 1% of volume changes a by 0.31%, b by 0.37% and c by 0.32%. The integral of the spin density's size, which is 0.66 μB per atom, changes by −6.26% when squeezed and by +6.49% when stretched, so d ln m/d ln V is 3.19.", "The remaining notes are on the crystal's structure and ground state.", "The crystal lies 26 meV per atom above another structure of this formula, one built by analogy with a form of V₃Ru₄Si, in space group R-3m."]}, "run_times": {"this_property": ["r²SCAN relaxation in a fixed cell, 6 runs (16 atoms, 396 k-points, spin-polarised): from 88 s to 2.0 min (both of those: 4 steps) on 16 vCPUs (Intel Xeon), summing to 10 min."]}}